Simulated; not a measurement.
{"film": "amorphous In–Zn oxide (In:Zn = 5:1)", "defect": "one added H", "method": "Plane-wave PAW DFT in VASP 6.6.1, with the potentials In_d, Ga_d_GW, Zn, O and H, at 450 eV, in a periodic amorphous cell of about 72 metal atoms, made self-consistent at the one k-point (¼, ¼, ¼). Each run begins with a rough one in PBEsol, which in a charged cell gives a BRMIX warning, as it starts from neutral atoms. Every run is a single point at a structure that r²SCAN relaxed in our DFT code, in a cell that a learned potential had quenched. A defect's structure is a minimum from a search about one site. It needn't be the lowest there, nor its charge the stable one. The cell has one defect for about 100 O, and a uniform background cancels any charge. Its O are matched to the perfect film's by the least movement, which also names any vacant site, and a distance from the defect is from the nearest of that site and its H. r²SCAN and LAK are meta-GGAs, and HSE06 is a screened hybrid. A shift is a core electron's binding energy, as XPS sees it, less its element's mean in the perfect cell. An initial-state shift has no hole, and is that of the depth of r²SCAN's 1s level, for the metals too. A shift with the hole comes from the cost in total energy of taking an electron from one atom's O 1s, In 3d, Ga 2p or Zn 2p shell and out of the cell, while the valence electrons relax, without spin, and the atoms and the other core electrons are held. That cost less the 1s level's depth is set against its mean over eight O, or two atoms of that metal, drawn at random from the perfect cell, and the difference is added to the initial-state shift. A defect's cell is aligned with the perfect one on the levels of the half of the atoms that lie furthest from the defect. The atoms described are any hydroxyl's O, the nearest metal to any H on metal and, where electrons are trapped, the nearby metal or pair of metals whose spheres gain most s electrons in r²SCAN. Beside an H, those must also match the metals that hold the electrons in our DFT code. If that leaves no O or no metal, the most changed one is added, which is that within 4 Å whose 1s level the defect moves most, up or down. In, Ga and Zn count as bonded to O within 2.65, 2.35 and 2.5 Å, and to H within 2.45, 2.2 and 2.25, and H to O within 1.3.", "film's_making": "The film is modelled by 7 cubic, periodic and stoichiometric cells of 174 atoms, with no surface and no hydrogen of their own. A learned potential cooled each from a melt, at 30 K/ps from 1,900 to 700 K, at no pressure. Most compositions were cooled more slowly, but those like this one then tend to crystallise. 1 more of this film's cells was dropped for beginning to crystallise. r²SCAN relaxed the cells to zero pressure, though a cube keeps a shear stress of about 1 GPa, and aged them: it put a vacancy (neutral, and +2) or a proton at each O, or a hydride beside each metal atom, relaxed, undid that and relaxed again, and kept any form that was over 0.04 eV lower with no O–O or metal–metal bond. A wider search can still find lower ones. A sputtered or ALD film isn't made so, and its structure may differ.", "known_errors": "An initial-state shift can have the wrong sign beside a defect: in our first 450 or so defects, r²SCAN's hole added 0.4 to 1.0 eV at a hydroxyl, and took 0.3 to 1.0 eV from a metal with trapped electrons, 0.2 ± 0.1 from a hydride's metal and 0.1 ± 0.2 from an O beside a vacancy. Beside a charged defect that was alone, with no free carriers, the shifts would be roughly 0.2 eV higher for each positive charge and lower for each negative one, which can be 100% of them, and that isn't added. The few drawn atoms leave the zero of the shifts with a hole unsure by about 0.04 eV, or 8% of a shift of 0.5 eV. In five defects' cells, a cutoff of 600 eV or four k-points moved r²SCAN's shifts by at most 0.01 eV, or 2% of their mean size. Between gases, such shifts were within about 5% of those of PySCF with all electrons, though each metal had only two or three gases. No larger cell was tried, and no second code has repeated a film.", "lab_check": "Against hydroxyls' measured O 1s shifts in eight crystalline hydroxides and oxyhydroxides, r²SCAN's were 14% (0.16 eV) off on average, mostly too small, which passes our bar of 25%. LAK's and HSE06's were 12% off. In amorphous InGaZnO₄, ZnGa₂O₄ and ZnAl₂O₄, seven separations of O 1s from a metal's line, less the same in that metal's own oxide, were 92% (0.23 eV) off in r²SCAN, which misses that bar, though the sources themselves scatter by 0.1 to 0.3 eV. The shifts of metal–metal bonds in GaSe and InSe had the right sign and were 33% too small, but are too few for a test. No shift at a vacancy or a hydride was checked.", "series": "XPS shifts: added H atoms in amorphous In–Zn oxide (In:Zn = 5:1)", "cell": {"name": "cell 5, site 113", "atoms_with_no_defect": "In60 Zn12 O102", "side_Å": 13.24, "film's_density_g/cm³": 6.63}, "charge": "+1", "hydrogen_is": "a hydroxyl", "atoms_within_4_Å_of_the_defect_or_described_below,_by_their_numbers_in_this_cell,_xyz_in_Å": "H 174: 0.00 0.00 0.00; O 76: 0.70 0.43 0.52; O 88: -0.01 -2.11 -0.13; Zn 69: -1.81 -1.40 0.47; Zn 68: -0.57 1.48 1.72; O 141: -1.94 -0.54 -1.32; In 37: 1.66 1.44 -1.24; In 23: 1.50 -1.68 1.25; O 81: -1.89 -0.03 1.85; In 20: -0.08 -1.50 -2.24; O 157: -0.51 2.06 -1.76; O 132: 1.56 -0.25 -2.48; In 44: -2.57 1.70 -1.13; O 109: -1.37 2.92 0.61; O 80: 3.06 -1.67 -0.29; O 113: 1.69 3.07 -0.03; O 96: 0.17 -1.96 3.02; O 102: 0.04 1.08 3.56; O 149: 2.90 -0.52 2.29; Zn 65: 3.90 0.06 0.75", "about_this_form": ["The perfect film here is a lower form of the cell, to which the search for this defect led, though the drawn atoms are the first form's."], "atoms": [{"line": "O 1s of atom 76", "is": "a hydroxyl's O", "neighbours_(and_how_many_O_each_metal_has)": "Zn at 2.04 Å (4 O), In at 2.25 Å (6 O), In at 2.37 Å (6 O); H at 0.969 Å", "from_the_defect_Å": 0.97, "in_the_perfect_film": "Zn at 1.91 Å (4 O), In at 2.11 Å (6 O), In at 2.15 Å (6 O)", "moved_from_there_Å": 0.26, "initial-state_shift_in_r²SCAN_eV": 0.89, "of_which_the_change_from_the_perfect_film_eV": 1.73, "shift_with_the_hole_eV": {"r²SCAN": 1.72, "LAK": 1.88, "HSE06": 1.7}}, {"line": "Zn 2p of atom 68", "is": "the most changed metal within 4 Å", "neighbours": "O at 1.98, 1.98, 2.00 and 2.04 Å; nearest metal In at 3.10 Å", "from_the_defect_Å": 2.34, "in_the_perfect_film": "O at 1.91, 2.00, 2.02 and 2.06 Å; nearest metal In at 3.11 Å", "moved_from_there_Å": 0.22, "initial-state_shift_in_r²SCAN_eV": 0.47, "of_which_the_change_from_the_perfect_film_eV": 0.44, "shift_with_the_hole_eV": {"r²SCAN": 0.45, "LAK": 0.49, "HSE06": 0.45}}], "other_atoms_within_4_Å": {"columns": "the atom (and its neighbours), its distance from the defect in Å, its initial-state shift in r²SCAN, and the change in that from the perfect film, in eV", "rows": ["O 88 (In3Zn) 2.11 0.17 0.18", "Zn 69 (4 O) 2.34 -0.06 0.22", "O 141 (In3Zn) 2.40 -0.11 0.11", "In 37 (6 O) 2.53 -0.34 0.31", "In 23 (6 O) 2.57 -0.25 0.35", "O 81 (In2Zn2) 2.64 0.01 0.07", "In 20 (5 O) 2.69 0.10 0.10", "O 157 (In4) 2.76 -0.12 0.05", "O 132 (In3Zn) 2.94 -0.12 0.11", "In 44 (6 O) 3.28 0.05 0.06", "O 109 (In3Zn) 3.28 0.38 0.10", "O 80 (In2Zn2) 3.49 -0.48 0.10", "O 113 (In3) 3.51 -0.32 0.09", "O 96 (In3) 3.61 -0.41 0.08", "O 102 (In2Zn2) 3.72 0.09 0.19", "O 149 (In2Zn2) 3.73 -0.14 0.22", "Zn 65 (5 O) 3.97 -0.15 0.08"]}, "initial-state_shifts_in_r²SCAN_of_the_cell's_101_O_other_than_a_hydroxyl's": {"mean_change_from_the_perfect_film_of_the_11_within_4_Å_eV": 0.12, "greatest_eV": {"here": 0.8, "at_the_same_sites_in_the_perfect_film": 0.79}, "number_over_+0.8_eV": {"here": 0, "at_the_same_sites_in_the_perfect_film": 0}}, "rough_addition_to_the_shifts_beside_the_defect_if_it_were_alone,_with_no_background_or_free_carriers,_as_a_point_charge_in_the_film's_calculated_static_permittivity_eV": 0.17, "mean_seconds_for_one_hole_on_16_vCPUs,_with_the_last_two_starting_from_r²SCAN's_orbitals": {"the start in PBEsol": 269, "r²SCAN": 383, "LAK": 521, "HSE06": 2649}, "run_times": ["r²SCAN ground state, with core levels and field gradients, in VASP, 2 runs (174 to 175 atoms): 499 to 751 s each on 16 vCPUs (AMD EPYC, Intel Xeon).", "single points with a core hole in r²SCAN, then LAK, then HSE06, in VASP, 2 runs (175 atoms): 3,170 to 4,478 s each on 16 vCPUs (AMD EPYC).", "LAK ground state, with core levels and field gradients, in VASP (175 atoms): 665 s on 16 vCPUs (Intel Xeon).", "HSE06 ground state, with core levels and field gradients, in VASP (175 atoms): 2,799 s on 16 vCPUs (AMD EPYC)."]}